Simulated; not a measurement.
{"formula": "In4SnTe7", "space_group": "Pmn2_1", "property": "refractive index and optical absorption", "method": {"name": "r²SCAN+rVV10 by independent particles, moved to HSE06's gap, without excitons, local fields, phonons or spin–orbit coupling", "program": "dft", "known_error": "In our tests on 54 crystals with direct gaps over 1.2 eV, it missed the refractive index measured below the gap by 3% on average, while Abbe numbers were about a quarter too high, and absorption near the edge was often only half the measured."}, "notes": ["If p, d or f levels of Te form a band edge, spin–orbit coupling mixes them, which can brighten a weak or forbidden transition, though not one that parity forbids, and can shrink the spread between polarisations.", "The onsets share the error of HSE06's gap. In our tests on 150 semiconductors to which it gave 1 to 4 eV, HSE06 missed the measured gap by 0.3 eV on average, and was up to about 1 eV too narrow in ionic ones.", "Coordinates of k are in the reciprocal axes of the conventional cell.", "The remaining notes are on the crystal's structure and ground state.", "Without spin–orbit coupling, a narrow gap in r²SCAN+rVV10 of a compound of Sb, Te, Hg or Tl can be too wide as well as too narrow."], "caution": "Some of these results are doubtful; see the notes after them.", "values": {"refractive_index_at_long_wavelengths": 2.95, "electronic_permittivity": 8.71, "refractive_index_at_589_nm": 3.7, "refractive_index_at_589_nm_by_polarisation": {"along a": 3.76, "along b": 3.76, "along c": 3.57}, "birefringence_at_long_wavelengths": 0.023, "birefringence_at_589_nm": 0.196, "abbe_number": null, "onset_of_direct_absorption_at_1_per_μm_eV": 1.77, "onset_above_band_gap_eV": 0.24, "onset_of_direct_absorption_at_10_per_μm_eV": 2.12, "direct_absorption_at_589_nm_per_μm": 9.1, "efficiency_of_an_ideal_solar_cell_0.5_μm_thick_by_direct_absorption_percent": 25.2}, "structure": {"cell": {"a": 17.086, "b": 7.496, "c": 7.067}, "sites": [["In", "4b", 0.1246, 0.1599, 0], ["In", "4b", 0.2474, 0.6754, 0.0017], ["Sn", "2a", 0, 0.44, 0.5352], ["Te", "2a", 0, 0.3849, 0.1099], ["Te", "4b", 0.1124, 0.148, 0.5979], ["Te", "4b", 0.1126, 0.8205, 0.1426], ["Te", "4b", 0.2294, 0.6862, 0.6022]], "relaxed_in": "r²SCAN+rVV10", "starting_structure": "a calculated one from the Alexandria database"}, "ground_state": {"method": "r²SCAN+rVV10", "program": "dft", "energy_above_hull_meV_per_atom": 37, "magnetic_order": "none"}, "notes_on_the_results": {"notes": ["Every transition is moved up by 0.42 eV, which makes the least direct gap 1.53 eV, as in HSE06. That is also its band gap.", "The transition across r²SCAN+rVV10's least direct gap, at the zone-boundary point k = (0, 0.5, 0), is weak: its Kane energy 2|p|²/m is 0.20 eV, as a mean over polarisations (0.00 along a, 0.00 along b and 0.61 along c). The first transition at that point whose mean Kane energy is 1 eV or more lies 1.58 eV higher.", "Some polarisation reaches 1 per μm at 1.64 eV, and at 1.82 eV all of them do, a spread of 0.19 eV. By axis, it is first reached at 1.82 eV along a, 1.78 eV along b and 1.64 eV along c.", "Up to 9 eV, the mean ε₂, smoothed by 0.1 eV, has a peak of 14 at 4.3 eV.", "Light of 589 nm lies above the direct gap, so the index there is the real part of a complex one, which we haven't tested and which can change fast with the wavelength. The mean index rises by 0.0559 from 656 to 486 nm, for an Abbe number of 48.3, which doesn't count, since the crystal absorbs at or near those wavelengths.", "Sunlight (AM1.5G) offers 28.0 mA/cm² above the band gap of 1.53 eV, of which a film 500 nm thick on a mirror, with no reflection at its front, absorbs 22.4. With only the radiative loss of a perfect absorber with that gap, a film's efficiency would be 25.2%.", "Spin–orbit coupling, which is left out, narrows the band gap by 0.10 eV, but hardly changes the least direct one."]}, "run_times": {"this_property": ["HSE06 single point with band energies (24 atoms, 12 k-points, bands at 6 k-points): 65 s on 32 vCPUs (Intel Xeon).", "r²SCAN+rVV10 single point with independent-particle optics (24 atoms, 18 k-points, 330 bands, k·p interpolation between the k-points): 4.6 min on 4 vCPUs (AMD EPYC).", "r²SCAN+rVV10 single point with independent-particle optics (24 atoms, 18 k-points, 1 k-point for the optics, 41 empty bands): 3.1 min on 4 vCPUs (AMD EPYC).", "Together these used 66 vCPU-minutes."]}}